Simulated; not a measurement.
{"formula": "Ga4SbAs3", "space_group": "P-43m", "property": "point defect", "of": {"defect": "interstitial As"}, "method": {"name": "r²SCAN+rVV10 supercell at one k-point, searched from several starting structures in PBEsol, corrected for its size, and set against HSE06's band edges, with the energies of the states that are stable or nearly so from a larger supercell of 96 atoms", "program": "VASP 6.6.1, with our DFT code for the band edges and the permittivity, and pydefect 0.10.1 for the correction", "known_error": "This sort of defect wasn't checked systematically, but donors' levels deeper than 0.1 eV were 0.4 eV from measured ones on average, and anion vacancies' 0.6 eV, and localised holes were up to 0.8 eV too deep; formation energies were 0.5 eV off for Schottky and Frenkel pairs, nearly all in halides, and a like calculation of neutral oxygen vacancies was 0.8 eV off; those tests had no larger supercell."}, "notes": ["Charges from +3 to −3 were calculated, in a supercell of 48 atoms whose images lie 10.0 Å apart. There, at one mean-value k-point, away from Γ, VASP relaxed 41 defect structures with PBEsol, and then, with r²SCAN+rVV10, the best at each charge that the defect held. A relaxation stops, often at its first step in the second functional, once it is predicted to gain under 4 meV more in the first or 8 meV in the second, and that gain is counted. One that runs out of steps may have up to 50 meV left. The size correction (after Kumagai and Oba) uses a static permittivity of 13.4, from our DFT code's perturbation theory with r²SCAN. That functional gives this crystal a direct gap of only 0.49 eV, so the permittivity is a rough one, from a coarse k-mesh that avoids the points of high symmetry.", "The remaining notes are on the crystal's structure and ground state.", "With spin–orbit coupling a gap in r²SCAN+rVV10 is usually too narrow, so it needn't be nearer the real one than the gap without."], "caution": "Some of these results are doubtful; see the notes after them.", "structure": {"cell": {"a": 5.764}, "sites": [["Ga", "4e", 0.2584, 0.2584, 0.2584], ["Sb", "1a", 0, 0, 0], ["As", "3c", 0, 0.5, 0.5]], "relaxed_in": "r²SCAN+rVV10", "starting_structure": "an ordered model of a disordered alloy, made by putting other elements into a structure from the Materials Project or the Crystallography Open Database and relaxing it with the learned potential PET-OMat"}, "values": {"host_band_gap_eV": 0.83, "stable_charges": [1, 0, -1], "transition_levels": [{"charges": "+1/0", "above_valence_band_eV": null, "below_conduction_band_eV": null}, {"charges": "0/-1", "above_valence_band_eV": 0.5, "below_conduction_band_eV": 0.33}], "formation_energy_with_fermi_level_at_valence_band_top_eV": {"+3": 3.95, "+2": 3.51, "+1": 3.15, "0": 3.38, "-1": 3.88}, "formation_energy_with_fermi_level_in_mid_gap_eV": 3.38, "growth_for_these_energies": {"favours_the_defect": "most", "chemical_potentials_from_elements_at_0_K_eV": {"As": -0.47}, "in_equilibrium_with": ["the phases into which the crystal would decompose, in its place", "elemental Sb", "solid GaAs from the Materials Project"]}, "opposite_growth": {"chemical_potentials_from_elements_at_0_K_eV": {"As": -0.88}, "in_equilibrium_with": ["the phases into which the crystal would decompose, in its place", "elemental Ga", "solid GaSb from the Materials Project"], "adds_to_formation_energy_eV": 0.41}, "unpaired_electrons": {"+1": 0, "0": 1, "-1": 0}}, "ground_state": {"method": "r²SCAN+rVV10", "program": "our DFT code", "energy_above_hull_meV_per_atom": 29, "magnetic_order": "none"}, "notes_on_the_results": {"notes": ["Aligned by the mean electrostatic potential, HSE06's valence-band top lies 0.15 eV below r²SCAN+rVV10's, and its conduction-band bottom 0.24 eV above r²SCAN+rVV10's, whose gap is 0.45 eV with the supercell's settings. These values leave out spin–orbit coupling, which narrows the ground state's gap by 0.14 eV. Unless it is said below, a deep level stays put while those edges move, so its depth changes by that edge's shift.", "With r²SCAN+rVV10, VASP also relaxed the states that are stable or nearly so in a larger supercell, of 96 atoms whose images lie 14.1 Å apart, and corrected them likewise. That changed their energies by +0.10 eV at +1, +0.14 eV at 0, +0.12 eV at 0 with the hole trapped and +0.19 eV at −1. The results include those changes, while the structures, the relaxation that follows a capture and any other state's energy are the first cell's. Counting from the valence-band top, the first cell alone gave (+1/0) unsettled at 0.21 eV; (0/−1) at 0.43 eV. A still larger cell might move the formation energy by up to as much again, either way.", "The level (+1/0) isn't settled, since if the localised hole comes out too deep, it comes out too near the valence band. The crossing (+1/−1) doesn't depend on that, and lies 0.37 eV above the valence-band top. At the level (0/−1) the hole is localised on a single As (one with 2 Ga neighbours), though it is at the point of spreading. Its energy is taken from the orbital that it empties, in the distorted cell with that orbital filled, since r²SCAN would spread it out, and moves with the valence-band top from r²SCAN to HSE06.", "At a charge of −1, it has 2 Ga at 2.34 to 2.37 Å and 1 As at 2.35 Å, and one As atom has moved 1.3 Å away from it. At a charge of +1, it has 1 Ga at 2.33 Å, 1 As at 2.38 Å and 1 Sb at 2.67 Å, and one Ga atom has moved 0.8 Å away from it. At a charge of 0 the defect has the localised hole. 43% of its orbital is on one As, with 6% on one Ga and 6% on another As nearby. The first As's 2 bonds to Ga, of 2.34 to 2.37 Å, lengthen by 0.03 Å. The angle between those two bonds opens from 124° to 135°.", "At a charge of +3 it or the atoms near it can rearrange, but the best such structure that was found misses being stable by 0.80 eV where it comes nearest: it has 4 Ga at 2.69 to 2.83 Å, 4 As at 2.69 to 3.05 Å and 2 Sb at 2.95 Å.", "These energies put the crystal 29 meV per atom above its competing phases of other formulas, which is within the functional's error, so it is taken as level with them, which narrows the chemical potentials' range or fixes them. From its element at 0 K, whatever else that would form, it costs 0.47 eV less.", "The following capture's numbers are only for information, and aren't settled, since the carrier is loosely trapped, and in GaN such a one's emission came out 0.8 eV too low. At a charge of 0 the defect can capture an electron from the conduction-band bottom, which frees 0.33 eV. The atoms then move, by 4.4 amu^½ Å in mass-weighted distance, and give 0.29 eV to phonons, so the emission peaks at 0.05 eV. Of that relaxation, 0.03 eV is the correction for the cell's size, mostly for the ions' polarisation beyond it. The motion and its forces are only those within the cell. By the forces that set off that motion, the phonons' mean energy is 14 meV, and so the Huang–Rhys factor is 20. That makes the band 0.15 eV wide at half its height in the cold, and 0.29 eV at 300 K. The two states' parabolas cross 0.00 eV up, which is the classical barrier to capture without light. Any error in HSE06's gap passes into these energies.", "These numbers aren't settled, and are only for information. Counted from the valence-band top, the runs put the level (+1/0) at 0.24 eV.", "With the Fermi level at the valence-band top, the formation energy is 6.49 eV at a charge of −2 and 7.81 eV at −3. By these runs those charges are never stable, and in a larger cell the defect may not keep them.", "The size correction reaches 1.5 eV in the first supercell, so the energy at a charge of +3 is less sure. In GaN, two holes that spread as far over their neighbours as this one still came out about 0.2 eV too deep in the larger supercell. The charge 0 is stable by only 0.13 eV, which is within this method's error, so it may not be stable at all. Only its likeliest places were calculated, so a lower one may have been missed. Only the nearest neighbours are listed, so longer bonds may be left out.", "The remaining notes are on the crystal's structure and ground state.", "In r²SCAN+rVV10, a gap as narrow as this crystal's is often half the real one, or less."]}, "run_times": {"this_property": ["Our DFT code, r²SCAN single point, 2 runs (8 atoms): 6 s (54 k-points) and 8 s (256 k-points) on 4 vCPUs (AMD EPYC).", "Our DFT code, r²SCAN single point with band energies, 3 runs (8 atoms): from 4 s (5×5×5 k-mesh, bands at 4 k-points) to 14 s (128 k-points, bands at 48 k-points) on 4 vCPUs (AMD EPYC), summing to 25 s.", "Our DFT code, HSE06 single point with band energies (8 atoms, 5×5×5 k-mesh, bands at 1 k-point): 26 s on 16 vCPUs (AMD EPYC).", "Our DFT code, r²SCAN DFPT permittivity and Born charges with their ground state (8 atoms, 54 k-points): 3.7 min on 4 vCPUs (Intel Xeon Platinum 8259CL).", "Our DFT code, r²SCAN DFPT Γ-point phonons with their ground state (8 atoms, 54 k-points): 6.3 min on 4 vCPUs (AMD EPYC 9R45).", "pydefect, finite-size charge corrections, 51 runs: 2 to 4 s each on 4 vCPUs (AMD EPYC), summing to 2.1 min.", "Its runs, timed or not, include those on the perfect crystal, and any on an element, but not those behind its hull of competing phases."]}}